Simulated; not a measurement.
{"material": "amorphous SiO₂/largely crystalline HfO₂ with an oxide layer of 50% Hg and 50% Mo", "family": "dipole layers between amorphous silica and largely crystalline hafnia", "design": {"dopant": "Mo", "codopant": "Hg", "share": 50}, "added_cations_1e14_per_cm2": {"Hg": 3.63, "Mo": 3.63}, "method": "Learned potentials made this structure. NEP89 quenched the two films, and PET-MAD relaxed them, and then, with every mass set to 25 u, melted the middle of the stack at 5000 K, held it at 3200 K for 4.5 ps, cooled it to 1400 K in 9 ps and then to 100 K, and relaxed it. r²SCAN at 500 eV (PAW, Γ point, dipole correction) then relaxed it for up to 12 steps, towards 0.12 eV/Å. Atoms tagged 0 stayed where the potentials put them, and those tagged 2 moved as one body. The undoped stacks' and crystalline oxides' values were calculated beforehand in the DFT code, with the same PAW files. A threshold shift is the vacuum step of a blank, which is the same stack with a layer of HfO₂, less this stack's.", "check_against_measurements": "This method missed its check: for six elements, differences between mean shifts were 0.32 V off, where 0.25 was allowed and predicting no change gives 0.44. That supports a large change's direction, and not its size. The other quantities are unchecked. No measured shift was compared for Hg. No measured shift was compared for Mo.", "limits": "There is no silicon channel, gate metal or fixed charge, and the layer was put at the interface by hand. The potentials have no explicit long-range electrostatics. PET-MAD's energies favour large dipoles more than r²SCAN's do, so it probably exaggerates differences between layers. The slab's free faces can set its gap. The melt's height is fixed by an assumed volume for each oxide, which the added thickness mostly repeats.", "note": "This is one small glass. Its step scatters from glass to glass by 0.6 to 1.2 V, depending on the layer, so only the mean of many is a prediction. A state's shares are as the DFT code divides it among the atoms, and another division would give other shares.", "zero_of_the_shifts": "The blank only adds HfO₂ to HfO₂, which should shift nothing, yet its vacuum step lies 0.26 ± 0.05 V from that of the stack with no layer, for an unknown cause. So the zero of these shifts is unsure by about that much, and those from the blank were mostly more negative than the measured ones.", "threshold_shift_of_all_cells_V": {"mean": -0.669, "standard_error": 0.073, "cells": 98, "mean_from_the_stack_with_no_layer": -0.416}, "r2SCAN": {"vacuum_step_hafnia_less_silica_eV": -0.838, "slab_gap_eV": 1.655, "highest_filled_state_shares": {"O": 0.78, "Si": 0.0, "Hf": 0.05, "Mo": 0.01, "Hg": 0.17}, "lowest_empty_state_shares": {"O": 0.37, "Si": 0.0, "Hf": 0.01, "Mo": 0.36, "Hg": 0.25}, "threshold_shift_V": -0.789, "largest_force_left_eV_per_angstrom": 1.048, "dopants": {"Hg": {"effective_coordination_number": 2.67, "oxygen_bond_angstrom": 2.127, "share_of_its_oxygens_on_Si": 0.36, "share_of_its_oxygens_on_Hf": 0.45}, "Mo": {"effective_coordination_number": 4.27, "oxygen_bond_angstrom": 1.827, "share_of_its_oxygens_on_Si": 0.11, "share_of_its_oxygens_on_Hf": 0.63}}, "Si_O_Si_bridges": 45, "oxygens_on_one_Si": 6, "O_O_bonds": 0}, "structure_from_the_learned_potentials": {"cell_angstrom": [10.5, 10.5, 30.0], "elements": "O O O Si O Si Si Si O O O O O O Si O Si Si O O O O O O Si O Si O O Si Si Si O Si O O O Si Si O O O O O O O O Si O O O Si O Si O O O O O O Si O Si O Si O Si O Si O Si O O O O O O O Hf O O O O O O Hf Hf Hf O Hf O Hf O O Hf O O O O O O O O O O Hf O O Hf O O O O Hf O Hf Hf O O O O Hf O Hf O O Hf O O O Hf Hf O O Hf Hf Hf Hf O Hf Hf O O Hf O Mo Hg O Hg O O O O O O O Hg O Mo O O Mo O O Hg O O Mo", "tags": "101000111111111001111000110001010101111100111011101011100000001001110000112112112122122211111222121211211222112211112222212112211111212222212221111111111111111111111111", "positions_angstrom": [[5.439, 7.67, 11.552], [4.009, 0.845, 5.895], [7.773, 7.147, 10.869], [4.506, 9.771, 6.009], [3.148, 3.468, 6.362], [2.521, 4.906, 6.958], [2.723, 4.482, 9.797], [8.866, 3.012, 9.373], [5.81, 3.343, 12.189], [9.95, 5.957, 11.772], [9.386, 8.505, 12.736], [7.718, 5.514, 15.186], [1.342, 5.058, 10.443], [7.197, 7.905, 16.572], [4.217, 3.092, 11.937], [4.399, 2.02, 8.255], [7.486, 9.611, 6.201], [3.414, 1.685, 9.586], [4.334, 1.857, 10.887], [2.595, 0.322, 9.89], [5.765, 9.776, 9.992], [7.993, 0.663, 6.06], [10.472, 0.589, 6.444], [8.596, 8.468, 5.787], [5.295, 9.301, 11.52], [6.115, 5.274, 10.316], [9.773, 7.464, 6.342], [3.448, 8.718, 5.298], [9.188, 4.302, 8.472], [2.32, 9.552, 10.888], [3.411, 1.947, 6.957], [6.835, 4.111, 11.169], [0.634, 7.739, 5.453], [10.133, 2.272, 13.476], [2.069, 1.305, 7.615], [0.017, 9.854, 14.632], [0.345, 3.602, 12.782], [9.227, 7.4, 11.516], [0.12, 4.498, 11.413], [7.422, 3.055, 10.095], [2.666, 6.396, 6.25], [0.243, 10.16, 8.84], [9.86, 8.266, 10.346], [2.359, 2.928, 9.509], [3.457, 2.707, 13.282], [9.349, 5.873, 6.27], [3.69, 9.418, 11.695], [0.499, 0.515, 15.727], [1.833, 8.368, 9.834], [8.902, 1.745, 8.338], [6.038, 10.078, 12.69], [9.834, 4.478, 6.983], [3.71, 4.408, 11.092], [10.393, 9.799, 13.007], [9.904, 3.274, 10.574], [1.863, 9.152, 7.138], [10.144, 7.732, 7.919], [6.03, 9.548, 5.428], [9.42, 3.087, 6.178], [0.948, 4.583, 7.132], [9.185, 1.55, 6.738], [3.348, 5.159, 8.316], [6.246, 6.875, 10.412], [7.209, 9.273, 7.764], [2.166, 7.961, 6.024], [5.363, 5.532, 13.823], [0.33, 8.558, 9.165], [9.953, 0.851, 12.598], [1.078, 0.036, 7.5], [4.611, 9.432, 7.607], [5.838, 8.989, 8.562], [5.655, 7.423, 8.95], [0.47, 2.733, 19.056], [3.717, 9.802, 19.325], [1.723, 4.411, 24.649], [5.637, 4.887, 17.065], [5.869, 7.893, 21.054], [4.162, 0.902, 24.699], [9.842, 0.862, 19.208], [8.799, 9.57, 19.01], [1.758, 2.665, 22.693], [0.758, 9.638, 19.172], [1.722, 0.911, 24.646], [6.974, 7.906, 24.65], [0.539, 0.922, 20.994], [5.599, 4.405, 23.176], [0.351, 4.408, 23.174], [8.268, 6.154, 24.274], [6.255, 9.204, 18.881], [7.118, 2.72, 20.509], [5.276, 0.767, 17.9], [2.062, 5.97, 20.495], [2.784, 7.931, 14.78], [4.164, 4.404, 24.7], [5.599, 0.904, 23.177], [9.412, 0.907, 24.702], [3.277, 3.874, 17.385], [1.76, 9.656, 22.692], [0.681, 4.386, 21.084], [9.415, 4.406, 24.7], [3.108, 7.797, 20.642], [0.645, 7.9, 21.08], [9.731, 2.659, 22.884], [2.05, 0.053, 16.031], [8.73, 4.379, 17.285], [8.266, 9.654, 24.275], [9.736, 9.659, 22.886], [4.482, 2.654, 22.886], [7.374, 9.567, 20.516], [2.976, 1.959, 18.822], [7.009, 6.157, 22.691], [9.734, 6.157, 22.88], [3.552, 6.135, 18.816], [7.376, 6.067, 17.177], [3.104, 0.965, 21.021], [9.75, 4.365, 19.041], [8.264, 2.656, 24.277], [4.484, 9.653, 22.884], [7.01, 9.651, 22.693], [6.974, 4.408, 24.647], [1.724, 7.905, 24.643], [6.198, 9.63, 16.786], [1.76, 6.153, 22.688], [10.002, 7.94, 19.434], [8.43, 2.463, 18.961], [4.484, 6.154, 22.884], [0.348, 0.91, 23.176], [5.748, 0.994, 20.824], [6.098, 6.302, 18.976], [6.028, 4.477, 21.137], [2.08, 9.648, 20.638], [1.856, 2.649, 20.555], [9.416, 7.904, 24.696], [8.489, 7.862, 20.869], [0.351, 7.905, 23.171], [5.602, 7.903, 23.177], [3.015, 6.153, 24.272], [3.014, 2.656, 24.275], [4.164, 7.903, 24.7], [7.27, 6.145, 20.609], [3.016, 9.653, 24.274], [7.008, 2.654, 22.694], [6.971, 0.905, 24.647], [4.68, 7.874, 19.289], [1.222, 9.632, 12.079], [2.904, 8.826, 16.204], [8.025, 2.437, 16.554], [3.137, 4.233, 20.269], [7.285, 0.986, 13.454], [7.764, 4.694, 12.352], [8.287, 0.866, 20.767], [10.179, 0.754, 17.087], [4.44, 8.278, 17.223], [8.444, 4.432, 20.56], [0.606, 6.069, 19.112], [8.641, 6.411, 18.79], [1.309, 5.443, 16.078], [5.397, 3.019, 19.171], [4.384, 1.082, 19.377], [8.581, 2.575, 13.899], [0.507, 1.892, 14.804], [4.455, 4.529, 18.375], [7.329, 0.539, 15.974], [1.724, 8.067, 17.211], [4.086, 1.165, 14.439], [4.597, 10.048, 15.53], [6.166, 3.133, 14.865], [6.735, 4.574, 14.032]]}, "structure_after_r2SCAN": {"cell_angstrom": [10.5, 10.5, 30.0], "elements": "O O O Si O Si Si Si O O O O O O Si O Si Si O O O O O O Si O Si O O Si Si Si O Si O O O Si Si O O O O O O O O Si O O O Si O Si O O O O O O Si O Si O Si O Si O Si O Si O O O O O O O Hf O O O O O O Hf Hf Hf O Hf O Hf O O Hf O O O O O O O O O O Hf O O Hf O O O O Hf O Hf Hf O O O O Hf O Hf O O Hf O O O Hf Hf O O Hf Hf Hf Hf O Hf Hf O O Hf O Mo Hg O Hg O O O O O O O Hg O Mo O O Mo O O Hg O O Mo", "tags": "101000111111111001111000110001010101111100111011101011100000001001110000112112112122122211111222121211211222112211112222212112211111212222212221111111111111111111111111", "positions_angstrom": [[5.586, 7.685, 11.574], [4.009, 0.845, 5.895], [7.857, 7.106, 10.752], [4.506, 9.771, 6.009], [3.148, 3.468, 6.362], [2.521, 4.906, 6.958], [2.712, 4.496, 9.764], [8.854, 3.008, 9.358], [5.794, 3.386, 12.15], [9.971, 5.92, 11.79], [9.412, 8.487, 12.694], [7.848, 5.496, 14.98], [1.312, 5.073, 10.351], [7.42, 7.912, 16.369], [4.194, 3.157, 11.913], [4.399, 2.02, 8.255], [7.486, 9.611, 6.201], [3.417, 1.694, 9.582], [4.302, 1.892, 10.906], [2.628, 0.316, 9.874], [5.815, 9.789, 9.98], [7.993, 0.663, 6.06], [10.472, 0.589, 6.444], [8.596, 8.468, 5.787], [5.365, 9.304, 11.498], [6.098, 5.284, 10.27], [9.773, 7.464, 6.342], [3.448, 8.718, 5.298], [9.188, 4.302, 8.472], [2.394, 9.507, 10.822], [3.411, 1.947, 6.957], [6.816, 4.117, 11.104], [0.634, 7.739, 5.453], [10.288, 2.219, 13.328], [2.069, 1.305, 7.615], [0.162, 9.805, 14.532], [0.493, 3.565, 12.68], [9.275, 7.362, 11.48], [0.148, 4.489, 11.362], [7.398, 3.042, 10.057], [2.666, 6.396, 6.25], [0.243, 10.16, 8.84], [9.988, 8.208, 10.354], [2.358, 2.934, 9.506], [3.478, 2.817, 13.293], [9.349, 5.873, 6.27], [3.76, 9.368, 11.628], [0.697, 0.481, 15.56], [1.914, 8.356, 9.736], [8.902, 1.745, 8.338], [6.073, 10.14, 12.656], [9.834, 4.478, 6.983], [3.684, 4.462, 11.072], [10.475, 9.74, 12.914], [9.873, 3.266, 10.576], [1.863, 9.152, 7.138], [10.144, 7.732, 7.919], [6.03, 9.548, 5.428], [9.42, 3.087, 6.178], [0.948, 4.583, 7.132], [9.185, 1.55, 6.738], [3.348, 5.159, 8.316], [6.299, 6.877, 10.377], [7.209, 9.273, 7.764], [2.166, 7.961, 6.024], [5.339, 5.498, 13.864], [0.385, 8.551, 9.13], [10.074, 0.791, 12.476], [1.078, 0.036, 7.5], [4.611, 9.432, 7.607], [5.838, 8.989, 8.562], [5.655, 7.423, 8.95], [0.745, 2.794, 18.827], [3.904, 9.867, 19.027], [1.978, 4.477, 24.409], [6.079, 4.69, 16.977], [6.119, 7.934, 20.8], [4.416, 0.968, 24.459], [10.099, 0.923, 19.0], [9.03, 9.649, 18.803], [2.013, 2.731, 22.452], [1.017, 9.633, 18.894], [1.976, 0.977, 24.406], [7.229, 7.972, 24.41], [0.825, 0.962, 20.729], [5.854, 4.472, 22.936], [0.606, 4.474, 22.934], [8.522, 6.22, 24.034], [6.496, 9.243, 18.654], [7.413, 2.755, 20.305], [5.536, 0.816, 17.69], [2.316, 6.066, 20.316], [3.353, 8.14, 14.329], [4.419, 4.47, 24.46], [5.854, 0.97, 22.937], [9.667, 0.973, 24.462], [3.552, 4.294, 17.285], [2.015, 9.722, 22.452], [0.913, 4.477, 20.81], [9.67, 4.472, 24.459], [3.354, 7.928, 20.502], [0.882, 7.921, 20.827], [9.985, 2.725, 22.644], [2.256, 0.007, 15.864], [9.107, 4.475, 17.037], [8.52, 9.72, 24.035], [9.99, 9.725, 22.646], [4.737, 2.72, 22.646], [7.612, 9.651, 20.298], [3.277, 2.107, 18.555], [7.264, 6.223, 22.45], [9.988, 6.223, 22.64], [3.832, 6.259, 18.764], [7.678, 6.074, 16.946], [3.383, 1.037, 20.756], [10.03, 4.406, 18.877], [8.519, 2.722, 24.036], [4.739, 9.719, 22.644], [7.265, 9.717, 22.453], [7.229, 4.474, 24.406], [1.978, 7.971, 24.403], [6.495, 9.683, 16.591], [2.015, 6.219, 22.447], [10.207, 8.002, 19.218], [8.698, 2.555, 18.74], [4.739, 6.22, 22.643], [0.603, 0.976, 22.936], [6.011, 1.028, 20.566], [6.265, 6.285, 18.711], [6.237, 4.573, 20.842], [2.303, 9.732, 20.394], [2.138, 2.741, 20.316], [9.67, 7.97, 24.456], [8.716, 7.944, 20.656], [0.606, 7.971, 22.931], [5.857, 7.97, 22.936], [3.27, 6.219, 24.032], [3.269, 2.722, 24.035], [4.419, 7.969, 24.46], [7.511, 6.205, 20.392], [3.27, 9.719, 24.034], [7.262, 2.721, 22.453], [7.226, 0.971, 24.406], [4.887, 8.005, 19.133], [1.305, 9.526, 12.02], [3.261, 8.884, 15.829], [8.344, 2.502, 16.329], [3.415, 4.314, 20.135], [7.416, 1.003, 13.28], [7.756, 4.707, 12.273], [8.556, 0.942, 20.555], [10.416, 0.786, 16.919], [4.6, 8.24, 16.962], [8.677, 4.49, 20.365], [0.925, 6.131, 18.798], [8.862, 6.457, 18.617], [2.315, 5.942, 16.655], [5.656, 3.053, 18.994], [4.617, 1.147, 19.144], [8.742, 2.531, 13.759], [0.706, 1.835, 14.623], [4.922, 4.661, 18.358], [7.627, 0.554, 15.838], [1.859, 7.908, 16.578], [4.249, 1.301, 14.364], [4.832, 10.167, 15.41], [6.295, 3.08, 14.761], [6.741, 4.56, 13.936]]}, "run_times": ["melt and quench of 2 cells with the learned potential PET-MAD, 64 runs (168 atoms): 3,523 to 6,731 s each on 4 vCPUs (AMD EPYC, Intel Xeon).", "r²SCAN relaxation, 121 runs (168 atoms): 166 to 1,417 s each on 16 vCPUs (AMD EPYC, Intel Xeon).", "HSE06 single point, 3 runs (168 atoms): 482 to 1,076 s each on 16 vCPUs (AMD EPYC, Intel Xeon)."]}